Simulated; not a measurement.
{"subject": "Diffusion of Zn along the coincidence interface of Ir(111) with Ta-terminated WC-type TaN(0001)", "series": ["Solutes and the host's own atoms diffusing along the coincidence interface of Ir(111) with Ta-terminated WC-type TaN(0001), in which the moving element changes", "Diffusion of Zn along interfaces of Ir (fcc), in which the liner or cap changes"], "method": "Plane-wave PAW r²SCAN, at a cutoff of 570 eV, with no spin–orbit coupling, zero-point energy, tunnelling or entropy. The periodic cell has 187 sites and one defect, 10.9 Å from its images. Its size is fixed, as are the atoms at its second interface, 13.4 Å away through the Ir and 10.9 Å on the other side. The perfect crystal's cell has 108 sites, and meshes that are about as dense. A learned potential proposed the defect's forms and the hops between them, some of several atoms at once, from 4.5 Å into the Ir, where heights are negative, to 1.0 Å beyond the interface. The guest wasn't tried on the sites of the TaN or inside that, where it may lie lower. An optimiser of ours then relaxed on r²SCAN's forces the forms that might be lowest, and the forms and saddles of the lowest routes, aiming at 0.03 eV/Å, on 4 k-points and with a Gaussian smearing of 0.25 eV. Those runs had no spin. It passed by those of the host's hops that the potential, corrected by the case's DFT results, put about 0.3 eV or more under their route's top. Hops in which atoms pass from site to site in a ring round the cell were left out. Each relaxed hop was traced from end to end, in steps that move no atom by more than about 1 Å, so a short one may have no points but its ends and its top. No frequencies were calculated. Each energy is a single point on 25 k-points, with a search for lower electronic states, extrapolated from a smearing of 0.15 eV. There the program solves a few k-points and interpolates to the rest, and the search's trials take a coarser mesh. The other methods are such single points on r²SCAN's deciding structures, on 25 k-points, scaled to their own volume of Ir: PBEsol (480 eV, lengths × 0.9959) and RPBE (480 eV, lengths × 1.011). Lengths, charges and moments are r²SCAN's. A route is a chain of hops that carries Zn on without end, at least partly along the named direction, and its migration barrier is its highest point over that defect's lowest form. A guest and its vacancy or extra atom travel together, within about half the cell's width, so routes on which they part are left out. Each activation energy counts from the lowest state in its own cell, so where the interface binds the mover it can have a higher one than the crystal and still carry more. An activation energy adds the cost of forming that defect from the lowest state of Zn in the same cell, with the host's atoms taken from or given to the perfect crystal.", "known_errors": "In random cases without a gap, a second search, twice as hard and on another potential, changed the easiest direction's value by 0.03 eV on average (2% of the mean value), and by over 0.1 eV in 4 of 32, and the other direction's by 0.02 eV on average (1% of the mean value), and by over 0.1 eV in 3 of 32. In tests, mostly of metals' grain boundaries, a new search in a cell of about twice the area changed the easiest direction's value by 0.15 eV on average (8% of the mean value), and by over 0.1 eV in 7 of 12, and the other direction's by 0.13 eV on average (6% of the mean value), and by over 0.1 eV in 3 of 11. One ordered boundary or interface at 0 K isn't a real one, which is more disordered and has many routes.", "lab_check": "This sort missed its lab check, of activation energies along wires' interfaces. Differences between liners or caps were off by 0.39 eV, or 128% of their measured size. Real liners and caps are often amorphous, and ours are crystals.", "clean_interface": {"method": "r²SCAN", "surface_cells_of_wire_and_partner": [16, 13], "angle_between_their_shortest_lattice_vectors_deg": 13.9, "wire_strain_percent": 0, "partner_principal_strains_percent": [2.7, 2.7], "wire_thickness_A": 13.4, "partner_thickness_A": 10.9, "wire_atoms_in_a_full_layer": 16, "wire_atoms_added_at_the_interface": 0, "wires_outer_layers": [{"atoms": 16, "spacing_from_the_partners_first_layer_A": 2.27}], "pairs_across_the_interface": {"Ir-N": {"shortest_A": 3.61}, "Ir-Ta": {"shortest_A": 2.5, "within_3.73_A": {"pairs_per_nm2": 52.7, "mean_A": 3.01}}}, "work_of_separation_J_m2": 6.1, "work_of_parting_one_layer_within_the_wire_J_m2": 3.76, "found_by": "learned potentials' searches over translations and the number of the wire's atoms, with the lowest forms relaxed in r²SCAN. The orientation and termination were chosen, and the interface was kept sharp."}, "in_the_perfect_crystal": [{"defect": "Zn on a site", "searched": {"PET-MAD": {"starts": 5, "forms": 1}, "r²SCAN": {"forms": 1}}, "forms": [{"form": "A", "Zn": {"neighbours_A": {"Ir": [2.72, 2.72, 2.72, 2.72, 2.72, 2.72, 2.72, 2.72, 2.72, 2.72, 2.72, 2.72]}, "next_atom_beyond_those_A": 3.83, "Voronoi_volume_A3": 14.3, "from_the_nearest_Ir_site_A": 0.0, "Bader_charge_e": 0.7}, "over_the_lowest_form_eV": {"r²SCAN": 0.0}}], "lowest_form_over_the_lowest_state_of_Zn_here_eV": {"r²SCAN": 0.0, "PBEsol": 0.0, "RPBE": 0.0}}, {"defect": "Zn in place of Ir, with one Ir vacancy", "searched": {"PET-MAD": {"starts": 20, "forms": 5, "paths": 12}, "r²SCAN": {"forms": 4, "paths": 2, "further_tops_looked_at": 1}}, "forms": [{"form": "A", "Zn": {"neighbours_A": {"Ir": [2.71, 2.71, 2.71, 2.71, 2.72, 2.72, 2.73, 2.74, 2.74, 2.74, 2.75, 2.78]}, "next_atom_beyond_those_A": 3.8, "Voronoi_volume_A3": 14.4, "from_the_nearest_Ir_site_A": 0.03, "Bader_charge_e": 0.71}, "emptiest_Ir_site_before_it_was_emptied": {"neighbours_A": {"Ir": [2.72, 2.72, 2.72, 2.72, 2.72, 2.72, 2.72, 2.72, 2.72, 2.72, 2.72, 2.72]}, "next_atom_beyond_those_A": 3.84, "Voronoi_volume_A3": 14.2}, "nearest_atom_to_that_site_now_A": 2.65, "Zn_to_that_A": 5.4, "over_the_lowest_form_eV": {"r²SCAN": 0.0}}, {"form": "B", "Zn": {"neighbours_A": {"Ir": [2.66, 2.66, 2.66, 2.66, 2.71, 2.71, 2.79, 2.79, 2.79, 2.79, 2.85]}, "next_atom_beyond_those_A": 3.7, "Voronoi_volume_A3": 15.7, "from_the_nearest_Ir_site_A": 0.14, "Bader_charge_e": 0.67}, "emptiest_Ir_site_before_it_was_emptied": {"neighbours_A": {"Ir": [2.72, 2.72, 2.72, 2.72, 2.72, 2.72, 2.72, 2.72, 2.72, 2.72, 2.72, 2.72]}, "next_atom_beyond_those_A": 3.84, "Voronoi_volume_A3": 14.2}, "nearest_atom_to_that_site_now_A": 2.58, "Zn_to_that_A": 2.58, "over_the_lowest_form_eV": {"r²SCAN": 0.04}}, {"form": "C", "Zn": {"neighbours_A": {"Ir": [2.71, 2.71, 2.72, 2.72, 2.72, 2.72, 2.73, 2.73, 2.73, 2.73, 2.74, 2.74]}, "next_atom_beyond_those_A": 3.83, "Voronoi_volume_A3": 14.3, "from_the_nearest_Ir_site_A": 0.01, "Bader_charge_e": 0.69}, "emptiest_Ir_site_before_it_was_emptied": {"neighbours_A": {"Ir": [2.72, 2.72, 2.72, 2.72, 2.72, 2.72, 2.72, 2.72, 2.72, 2.72, 2.72, 2.72]}, "next_atom_beyond_those_A": 3.84, "Voronoi_volume_A3": 14.2}, "nearest_atom_to_that_site_now_A": 2.67, "Zn_to_that_A": 4.71, "over_the_lowest_form_eV": {"r²SCAN": 0.06}}], "lowest_form_over_the_lowest_state_of_Zn_here_eV": {"r²SCAN": 1.63, "PBEsol": 1.88, "RPBE": 1.54}, "main_hops": [{"hop": 1, "between_forms": ["B", "B"], "atoms_that_move_A": [["Zn", 2.44]], "Zn_at_the_top": {"neighbours_A": {"Ir": [2.44, 2.44, 2.44, 2.44]}, "next_atom_beyond_those_A": 2.99, "Voronoi_volume_A3": 17.7, "Bader_charge_e": 0.65}, "top_over_its_two_ends_eV": {"r²SCAN": [0.55, 0.55]}, "top_over_the_lowest_form_eV": {"r²SCAN": 0.59}}, {"hop": 2, "between_forms": ["B", "B"], "atoms_that_move_A": [["Ir", 2.71]], "Ir_at_the_top": {"neighbours_A": {"Ir": [2.46, 2.5, 2.52, 2.84, 2.84, 3.0, 3.01], "Zn": [2.46]}, "next_atom_beyond_those_A": 3.54, "Voronoi_volume_A3": 17.8, "Bader_charge_e": -0.02}, "top_over_its_two_ends_eV": {"r²SCAN": [2.43, 2.43]}, "top_over_the_lowest_form_eV": {"r²SCAN": 2.48}}], "lowest_route_in_any_direction": {"hops_in_a_repeat": 4, "repeat_A": 2.72, "highest_hop": 2, "migration_barrier_eV": {"r²SCAN": 2.48, "PBEsol": 2.56, "RPBE": 2.33}}}, {"defect": "Zn as an interstitial, or on a site beside an interstitial Ir atom", "not_calculated": "The learned potential put this defect's forms, and any routes that it found, over 1 eV above another's."}], "at_the_interface": [{"defect": "Zn on a site", "searched": {"PET-MAD": {"starts": 28, "forms": 12}, "r²SCAN": {"forms": 4}}, "forms": [{"form": "A", "Zn": {"height_A": -3.37, "neighbours_A": {"Ir": [2.67, 2.68, 2.7, 2.72, 2.73, 2.74, 2.75, 2.76, 2.78, 2.78, 2.81, 2.87]}, "next_atom_beyond_those_A": 3.74, "Voronoi_volume_A3": 14.7, "from_the_nearest_Ir_site_A": 0.06, "Bader_charge_e": 0.67}, "over_the_lowest_form_eV": {"r²SCAN": 0.0}}], "lowest_form_over_the_lowest_state_of_Zn_here_eV": {"r²SCAN": 0.0, "PBEsol": 0.0, "RPBE": 0.0}}, {"defect": "Zn in place of Ir, with one Ir vacancy", "searched": {"PET-MAD": {"starts": 292, "forms": 278, "paths": 763}, "r²SCAN": {"forms": 42, "paths": 17, "further_tops_looked_at": 15}}, "forms": [{"form": "A", "Zn": {"height_A": -3.36, "neighbours_A": {"Ir": [2.68, 2.71, 2.71, 2.72, 2.73, 2.74, 2.76, 2.76, 2.77, 2.77, 2.79, 2.87]}, "next_atom_beyond_those_A": 3.73, "Voronoi_volume_A3": 14.7, "from_the_nearest_Ir_site_A": 0.07, "Bader_charge_e": 0.66}, "emptiest_Ir_site_before_it_was_emptied": {"height_A": -1.29, "neighbours_A": {"Ta": [2.5], "Ir": [2.66, 2.66, 2.66, 2.69, 2.69, 2.7, 2.71, 2.74, 2.76]}, "next_atom_beyond_those_A": 3.48, "Voronoi_volume_A3": 14.7}, "nearest_atom_to_that_site_now_A": 2.3, "Zn_to_that_A": 4.54, "over_the_lowest_form_eV": {"r²SCAN": 0.0}}, {"form": "B", "Zn": {"height_A": -3.4, "neighbours_A": {"Ir": [2.6, 2.66, 2.66, 2.68, 2.72, 2.73, 2.75, 2.76, 2.76, 2.77, 2.84]}, "next_atom_beyond_those_A": 3.74, "Voronoi_volume_A3": 15.2, "from_the_nearest_Ir_site_A": 0.09, "Bader_charge_e": 0.64}, "emptiest_Ir_site_before_it_was_emptied": {"height_A": -1.29, "neighbours_A": {"Ta": [2.5], "Ir": [2.66, 2.66, 2.66, 2.69, 2.69, 2.7, 2.71, 2.74, 2.76]}, "next_atom_beyond_those_A": 3.48, "Voronoi_volume_A3": 14.7}, "nearest_atom_to_that_site_now_A": 2.29, "Zn_to_that_A": 2.65, "over_the_lowest_form_eV": {"r²SCAN": 0.03}}, {"form": "C", "Zn": {"height_A": -3.38, "neighbours_A": {"Ir": [2.65, 2.66, 2.68, 2.73, 2.74, 2.75, 2.75, 2.75, 2.75, 2.78, 2.81, 2.82]}, "next_atom_beyond_those_A": 3.77, "Voronoi_volume_A3": 14.5, "from_the_nearest_Ir_site_A": 0.07, "Bader_charge_e": 0.66}, "emptiest_Ir_site_before_it_was_emptied": {"height_A": -1.29, "neighbours_A": {"Ta": [2.5], "Ir": [2.66, 2.66, 2.66, 2.69, 2.69, 2.7, 2.71, 2.74, 2.76]}, "next_atom_beyond_those_A": 3.48, "Voronoi_volume_A3": 14.7}, "nearest_atom_to_that_site_now_A": 2.29, "Zn_to_that_A": 3.92, "over_the_lowest_form_eV": {"r²SCAN": 0.07}}, {"form": "D", "Zn": {"height_A": -3.44, "neighbours_A": {"Ir": [2.56, 2.65, 2.66, 2.7, 2.71, 2.73, 2.75, 2.75, 2.78, 2.79, 2.91]}, "next_atom_beyond_those_A": 3.71, "Voronoi_volume_A3": 15.2, "from_the_nearest_Ir_site_A": 0.07, "Bader_charge_e": 0.63}, "emptiest_Ir_site_before_it_was_emptied": {"height_A": -3.46, "neighbours_A": {"Ir": [2.66, 2.66, 2.7, 2.7, 2.7, 2.71, 2.71, 2.71, 2.74, 2.74, 2.75, 2.77]}, "next_atom_beyond_those_A": 3.79, "Voronoi_volume_A3": 14.1}, "nearest_atom_to_that_site_now_A": 2.5, "Zn_to_that_A": 2.8, "over_the_lowest_form_eV": {"r²SCAN": 0.34}}, {"form": "E", "Zn": {"height_A": -3.37, "neighbours_A": {"Ir": [2.69, 2.7, 2.7, 2.71, 2.73, 2.73, 2.74, 2.77, 2.8, 2.82, 2.91]}, "next_atom_beyond_those_A": 3.75, "Voronoi_volume_A3": 16.1, "from_the_nearest_Ir_site_A": 0.1, "Bader_charge_e": 0.65}, "emptiest_Ir_site_before_it_was_emptied": {"height_A": -3.42, "neighbours_A": {"Ir": [2.68, 2.69, 2.7, 2.7, 2.71, 2.71, 2.72, 2.72, 2.72, 2.76, 2.81, 2.88]}, "next_atom_beyond_those_A": 3.8, "Voronoi_volume_A3": 14.4}, "nearest_atom_to_that_site_now_A": 2.58, "Zn_to_that_A": 2.62, "over_the_lowest_form_eV": {"r²SCAN": 0.46}}, {"form": "F", "Zn": {"height_A": -3.37, "neighbours_A": {"Ir": [2.7, 2.71, 2.72, 2.73, 2.73, 2.74, 2.74, 2.74, 2.74, 2.75, 2.77, 2.77]}, "next_atom_beyond_those_A": 3.79, "Voronoi_volume_A3": 14.5, "from_the_nearest_Ir_site_A": 0.03, "Bader_charge_e": 0.66}, "emptiest_Ir_site_before_it_was_emptied": {"height_A": -1.16, "neighbours_A": {"Ta": [2.52, 3.09, 3.21], "Ir": [2.65, 2.66, 2.72, 2.73, 2.74, 2.77, 2.77, 2.78, 2.82]}, "next_atom_beyond_those_A": 3.81, "Voronoi_volume_A3": 15.0}, "nearest_atom_to_that_site_now_A": 1.96, "Zn_to_that_A": 4.66, "over_the_lowest_form_eV": {"r²SCAN": 0.48}}, {"form": "G", "Zn": {"height_A": -3.53, "neighbours_A": {"Ir": [2.57, 2.62, 2.63, 2.66, 2.71, 2.72, 2.73, 2.75, 2.76, 2.79, 2.81]}, "next_atom_beyond_those_A": 3.73, "Voronoi_volume_A3": 14.8, "from_the_nearest_Ir_site_A": 0.12, "Bader_charge_e": 0.63}, "emptiest_Ir_site_before_it_was_emptied": {"height_A": -3.41, "neighbours_A": {"Ir": [2.66, 2.69, 2.7, 2.7, 2.7, 2.7, 2.72, 2.73, 2.75, 2.76, 2.76, 2.82]}, "next_atom_beyond_those_A": 3.78, "Voronoi_volume_A3": 14.3}, "nearest_atom_to_that_site_now_A": 2.37, "Zn_to_that_A": 2.66, "over_the_lowest_form_eV": {"r²SCAN": 0.56}}], "lowest_form_over_the_lowest_state_of_Zn_here_eV": {"r²SCAN": 1.14, "PBEsol": 1.28, "RPBE": 1.09}, "main_hops": [{"hop": 1, "between_forms": ["D", "G"], "atoms_that_move_A": [["Zn", 2.71]], "Zn_at_the_top": {"height_A": -3.49, "neighbours_A": {"Ir": [2.39, 2.42, 2.46, 2.47]}, "next_atom_beyond_those_A": 2.91, "Voronoi_volume_A3": 17.7, "Bader_charge_e": 0.63}, "top_over_its_two_ends_eV": {"r²SCAN": [1.2, 0.98]}, "top_over_the_lowest_form_eV": {"r²SCAN": 1.54}}, {"hop": 2, "between_forms": ["one that isn't listed", "one that isn't listed"], "atoms_that_move_A": [["Ir", 2.37]], "Ir_at_the_top": {"height_A": -2.39, "neighbours_A": {"Ir": [2.48, 2.55, 2.56, 2.63, 2.79, 2.88, 2.96], "Zn": [2.78]}, "next_atom_beyond_those_A": 3.39, "Voronoi_volume_A3": 17.3, "Bader_charge_e": -0.09}, "top_over_the_lowest_form_eV": {"r²SCAN": 2.23}}, {"hop": 3, "between_forms": ["one that isn't listed", "one that isn't listed"], "atoms_that_move_A": [["Ir", 2.79], ["Ir", 0.97]], "Ir_at_the_top": {"height_A": -2.28, "neighbours_A": {"Ir": [2.47, 2.49, 2.57, 2.68, 2.68, 2.74, 2.76], "Zn": [2.97]}, "next_atom_beyond_those_A": 3.34, "Voronoi_volume_A3": 17.0, "Bader_charge_e": -0.06}, "top_over_the_lowest_form_eV": {"r²SCAN": 2.26}}, {"hop": 4, "between_forms": ["E", "F"], "atoms_that_move_A": [["Ir", 2.5]], "Ir_at_the_top": {"height_A": -2.32, "neighbours_A": {"Ir": [2.52, 2.55, 2.57, 2.59, 2.82, 2.88, 3.03, 3.05]}, "next_atom_beyond_those_A": 3.24, "Voronoi_volume_A3": 17.7, "Bader_charge_e": -0.02}, "top_over_its_two_ends_eV": {"r²SCAN": [1.87, 1.85]}, "top_over_the_lowest_form_eV": {"r²SCAN": 2.33}}], "lowest_route_along_[-101]": {"hops_in_a_repeat": 29, "repeat_A": {"[-101]": 10.88, "[1-21]": 0.0}, "highest_hop": 4, "migration_barrier_eV": {"r²SCAN": 2.33, "PBEsol": 2.47, "RPBE": 2.1}}, "lowest_route_along_[1-21]": {"hops_in_a_repeat": 29, "repeat_A": {"[-101]": 5.44, "[1-21]": 9.42}, "highest_hop": 4, "migration_barrier_eV": {"r²SCAN": 2.33, "PBEsol": 2.47, "RPBE": 2.1}}}, {"defect": "Zn as an interstitial, or on a site beside an interstitial Ir atom", "not_calculated": "The learned potential put this defect's forms, and any routes that it found, over 1 eV above another's."}], "result": {"in the perfect crystal": {"carried_in_r²SCAN_by": "Zn in place of Ir, with one Ir vacancy", "activation_energy_eV": {"r²SCAN": 4.11, "PBEsol": 4.43, "RPBE": 3.88}}, "along [-101]": {"carried_in_r²SCAN_by": "Zn in place of Ir, with one Ir vacancy", "activation_energy_eV": {"r²SCAN": 3.47, "PBEsol": 3.74, "RPBE": 3.19}}, "along [1-21]": {"carried_in_r²SCAN_by": "Zn in place of Ir, with one Ir vacancy", "activation_energy_eV": {"r²SCAN": 3.47, "PBEsol": 3.74, "RPBE": 3.19}}, "segregation_energy_eV_negative_if_bound": {"r²SCAN": -0.26, "PBEsol": -0.25, "RPBE": -0.25}, "easiest_top_over_the_lowest_state_in_the_perfect_crystal_eV": {"r²SCAN": 3.21, "PBEsol": 3.5, "RPBE": 2.94}, "easiest_direction_less_the_perfect_crystal_eV": {"r²SCAN": -0.64, "PBEsol": -0.69, "RPBE": -0.68}, "agreement": "The methods agree on the sign. In r²SCAN, PBEsol and RPBE the activation energy is lower along the interface. They span 0.05 eV, or 7% of the largest.", "with_the_segregation_energy_counted": {"about": "That difference plus the segregation energy is the change in the activation energy of the flux of Zn, while it's dilute and in equilibrium with the perfect crystal. A strongly bound one soon fills its sites, and then gains less.", "easiest_direction_less_the_perfect_crystal_eV": {"r²SCAN": -0.89, "PBEsol": -0.94, "RPBE": -0.93}, "agreement": "The methods agree on the sign. In r²SCAN, PBEsol and RPBE that flux has a lower activation energy along the interface. They span 0.05 eV, or 5% of the largest."}, "log10_rates": {"about": "The common logarithm of (kT/h) exp(−E/kT), per second, with that activation energy as E. The prefactor is assumed, and entropies and correlation are left out, so it may be off by a few powers of ten.", "at_100_C": {"easiest direction": {"r²SCAN": -34.0, "PBEsol": -37.6, "RPBE": -30.2, "spread": 7.4}, "perfect crystal": {"r²SCAN": -42.6, "PBEsol": -46.9, "RPBE": -39.5, "spread": 7.4}}, "at_400_C": {"easiest direction": {"r²SCAN": -12.8, "PBEsol": -14.9, "RPBE": -10.7, "spread": 4.2}, "perfect crystal": {"r²SCAN": -17.6, "PBEsol": -20.0, "RPBE": -15.9, "spread": 4.1}}}}, "structures": {"of": "Zn in place of Ir, with one Ir vacancy, at the interface, relaxed in r²SCAN", "cell_A": [[10.8748, 0.0, 0.0], [-5.4374, 9.4178, 0.0], [-5.4374, 3.1393, 24.319]], "interface_at_z_A": 12.16, "symbols": "N N N N N N N N N N N N N Ta Ta Ta Ta Ta Ta Ta Ta Ta Ta Ta Ta Ta Ir Ir Ir Ir Ir Ir Ir Ir Ir Ir Ir Ir Ir Ir Ir Ir Ta Ta Ta Ta Ta Ta Ta Ta Ta Ta Ta Ta Ta N N N N N N N N N N N N N Ta Ta Ta Ta Ta Ta Ta Ta Ta Ta Ta Ta Ta N N N N N N N N N N N N N Ta Ta Ta Ta Ta Ta Ta Ta Ta Ta Ta Ta Ta Ir Ir Ir Ir Ir Ir Ir Ir Ir Ir Ir Ir Ir Ir Ir Ir Ir Ir Ir Ir Ir Ir Ir Ir Ir Ir Ir Ir Ir Ir Ir Ir Ir Ir Ir Ir Ir Ir Ir Ir Ir Ir Ir Ir Ir Ir Ir Ir Ir Ir Ir Ir Ir Ir Ir Ir Ir Ir Ir Ir Ir Ir Ir Ir Ir Ir Ir Ir Ir Ir Ir Ir Ir Ir Ir Ir Ir Ir Zn", "lowest_form_A": [[-4.27, 4.31, 20.46], [-6.35, 6.48, 20.42], [3.69, 3.58, 20.42], [2.5, 8.65, 20.42], [1.63, 5.77, 20.4], [0.8, 2.9, 20.42], [0.4, 10.81, 20.46], [-0.44, 7.93, 20.42], [-1.3, 5.08, 20.42], [-7.56, 11.61, 20.46], [-2.55, 10.1, 20.45], [-3.4, 7.22, 20.45], [-5.48, 9.41, 20.45], [-2.58, 3.98, 21.91], [-4.75, 5.97, 21.91], [5.28, 3.02, 21.91], [-6.69, 8.13, 21.9], [3.24, 5.23, 21.88], [-3.04, 11.8, 21.9], [-8.69, 10.31, 21.91], [1.29, 7.44, 21.88], [0.36, 4.65, 21.88], [-5.88, 11.2, 21.91], [-0.79, 9.56, 21.91], [-1.69, 6.8, 21.9], [-3.81, 8.91, 21.89], [-5.08, 3.49, 24.31], [-6.48, 5.9, 24.12], [-8.05, 8.19, 24.1], [-9.35, 10.52, 24.31], [-2.43, 3.3, 24.31], [-3.69, 5.77, 24.18], [-5.12, 8.14, 24.12], [-6.58, 10.38, 24.18], [0.36, 3.32, 24.12], [-1.06, 5.6, 24.1], [-2.48, 8.16, 24.12], [-3.82, 10.44, 24.12], [3.12, 3.53, 24.1], [1.63, 5.77, 24.04], [0.14, 8.1, 24.12], [-1.15, 10.58, 24.18], [-2.65, 3.96, 13.28], [-4.76, 6.0, 13.28], [5.23, 3.04, 13.3], [4.14, 8.19, 13.28], [3.23, 5.24, 13.33], [2.36, 2.38, 13.3], [2.08, 10.38, 13.1], [1.3, 7.46, 13.31], [0.33, 4.66, 13.32], [-0.51, 1.8, 13.27], [-0.83, 9.56, 13.28], [-1.73, 6.79, 13.28], [-3.85, 8.93, 13.28], [-4.31, 4.33, 14.74], [4.5, 6.51, 14.77], [3.65, 3.59, 14.78], [2.47, 8.7, 14.72], [1.6, 5.78, 14.79], [0.76, 2.91, 14.77], [0.34, 10.83, 14.72], [-0.47, 7.93, 14.77], [-1.34, 5.08, 14.76], [-2.19, 2.18, 14.68], [-2.58, 10.12, 14.74], [-3.43, 7.23, 14.73], [-5.51, 9.43, 14.73], [-2.6, 3.85, 16.15], [-4.68, 6.02, 16.16], [5.36, 3.12, 16.16], [-6.76, 8.21, 16.15], [3.27, 5.3, 16.17], [2.44, 2.39, 16.16], [2.03, 10.38, 16.1], [1.19, 7.48, 16.16], [0.34, 4.58, 16.17], [-5.93, 11.11, 16.15], [-0.9, 9.63, 16.16], [-1.75, 6.74, 16.16], [-3.83, 8.92, 16.15], [-4.25, 4.32, 17.59], [-6.34, 6.51, 17.59], [3.7, 3.59, 17.6], [2.46, 8.69, 17.58], [1.61, 5.78, 17.59], [0.77, 2.88, 17.59], [0.37, 10.84, 17.58], [-0.48, 7.95, 17.59], [-1.33, 5.06, 17.59], [-7.6, 11.58, 17.58], [-2.57, 10.12, 17.59], [-3.42, 7.23, 17.59], [-5.5, 9.41, 17.59], [-2.58, 3.85, 19.03], [-4.67, 6.01, 19.03], [5.38, 3.1, 19.03], [-6.74, 8.2, 19.02], [3.29, 5.29, 19.02], [-2.98, 11.8, 19.03], [-8.83, 10.37, 19.02], [1.21, 7.47, 19.01], [0.36, 4.57, 19.02], [-5.91, 11.1, 19.03], [-0.88, 9.63, 19.03], [-1.73, 6.74, 19.03], [-3.82, 8.91, 19.03], [-3.79, 8.9, 2.2], [0.31, 1.89, 2.14], [-1.09, 4.2, 2.12], [-2.48, 6.54, 2.14], [-1.03, 8.86, 2.14], [3.05, 1.8, 2.14], [1.67, 4.19, 2.1], [0.28, 6.53, 2.1], [1.68, 8.92, 2.1], [5.76, 1.82, 2.1], [4.37, 4.16, 2.11], [3.0, 6.56, 2.1], [4.38, 8.96, 2.14], [8.45, 1.87, 2.1], [7.06, 4.18, 2.11], [5.67, 6.53, 2.14], [-2.41, 8.1, 4.35], [1.67, 1.06, 4.36], [0.3, 3.43, 4.34], [-1.06, 5.76, 4.34], [0.32, 8.1, 4.33], [4.39, 1.03, 4.34], [3.03, 3.4, 4.35], [1.66, 5.76, 4.34], [3.02, 8.11, 4.33], [7.11, 1.04, 4.33], [5.74, 3.39, 4.32], [4.36, 5.75, 4.33], [-5.15, 8.11, 4.36], [-1.05, 1.07, 4.34], [-2.42, 3.42, 4.32], [-3.8, 5.75, 4.34], [-1.03, 7.34, 6.56], [-2.4, 9.69, 6.55], [1.67, 2.63, 6.57], [0.33, 4.97, 6.57], [1.67, 7.32, 6.59], [0.3, 9.69, 6.56], [4.39, 2.62, 6.56], [3.03, 4.96, 6.58], [4.38, 7.3, 6.57], [3.02, 9.66, 6.54], [7.11, 2.61, 6.53], [5.76, 4.96, 6.55], [-3.75, 7.32, 6.55], [-5.12, 9.68, 6.56], [-1.04, 2.61, 6.55], [-2.38, 4.98, 6.55], [0.3, 6.55, 8.82], [-1.05, 8.94, 8.78], [1.69, 4.2, 8.81], [3.04, 6.54, 8.8], [1.63, 8.92, 8.8], [5.79, 1.84, 8.78], [4.45, 4.22, 8.79], [5.8, 6.54, 8.78], [4.38, 8.86, 8.76], [8.46, 1.77, 8.74], [7.18, 4.16, 8.74], [-2.38, 6.57, 8.76], [-3.77, 8.88, 8.76], [0.28, 1.79, 8.77], [-1.0, 4.15, 8.76], [1.67, 5.76, 11.18], [0.25, 8.11, 11.05], [-1.08, 10.59, 11.04], [3.17, 3.53, 11.14], [4.43, 5.82, 11.06], [2.91, 8.13, 11.02], [5.87, 3.44, 10.93], [-3.63, 5.72, 11.03], [-5.09, 8.08, 11.08], [-6.57, 10.36, 10.98], [-2.34, 3.26, 10.9], [-0.99, 5.62, 11.08], [-2.39, 8.17, 11.06], [-3.79, 10.42, 11.06], [0.43, 3.32, 11.08], [3.0, 1.87, 8.8]], "top_of_the_easiest_route_A": [[-4.27, 4.31, 20.46], [-6.35, 6.48, 20.42], [3.69, 3.58, 20.42], [2.5, 8.65, 20.42], [1.63, 5.77, 20.4], [0.8, 2.9, 20.42], [0.4, 10.81, 20.46], [-0.44, 7.93, 20.42], [-1.3, 5.08, 20.42], [-7.56, 11.61, 20.46], [-2.55, 10.1, 20.45], [-3.4, 7.22, 20.45], [-5.48, 9.41, 20.45], [-2.58, 3.98, 21.91], [-4.75, 5.97, 21.91], [5.28, 3.02, 21.91], [-6.69, 8.13, 21.9], [3.24, 5.23, 21.88], [-3.04, 11.8, 21.9], [-8.69, 10.31, 21.91], [1.29, 7.44, 21.88], [0.36, 4.65, 21.88], [-5.88, 11.2, 21.91], [-0.79, 9.56, 21.91], [-1.69, 6.8, 21.9], [-3.81, 8.91, 21.89], [-5.08, 3.49, 24.31], [-6.48, 5.9, 24.12], [-8.05, 8.19, 24.1], [-9.35, 10.52, 24.31], [-2.43, 3.3, 24.31], [-3.69, 5.77, 24.18], [-5.12, 8.14, 24.12], [-6.58, 10.38, 24.18], [0.36, 3.32, 24.12], [-1.06, 5.6, 24.1], [-2.48, 8.16, 24.12], [-3.82, 10.44, 24.12], [3.12, 3.53, 24.1], [1.63, 5.77, 24.04], [0.14, 8.1, 24.12], [-1.15, 10.58, 24.18], [-2.6, 3.97, 13.28], [-4.69, 6.01, 13.19], [5.34, 2.99, 13.23], [4.2, 8.13, 13.27], [3.27, 5.22, 13.32], [2.42, 2.38, 13.28], [2.18, 10.29, 13.29], [1.31, 7.45, 13.32], [0.37, 4.63, 13.35], [-0.44, 1.78, 13.28], [-0.77, 9.59, 13.3], [-1.67, 6.8, 13.32], [-3.82, 8.91, 13.3], [-4.24, 4.31, 14.72], [4.58, 6.47, 14.74], [3.74, 3.57, 14.75], [2.52, 8.64, 14.77], [1.66, 5.77, 14.8], [0.81, 2.9, 14.78], [0.42, 10.81, 14.74], [-0.43, 7.94, 14.78], [-1.29, 5.08, 14.77], [-2.11, 2.18, 14.73], [-2.52, 10.11, 14.73], [-3.38, 7.24, 14.75], [-5.47, 9.41, 14.74], [-2.55, 3.85, 16.15], [-4.64, 6.01, 16.13], [5.41, 3.1, 16.14], [-6.71, 8.19, 16.15], [3.32, 5.28, 16.17], [2.49, 2.38, 16.16], [2.08, 10.36, 16.16], [1.24, 7.46, 16.18], [0.39, 4.57, 16.18], [-5.89, 11.1, 16.16], [-0.86, 9.63, 16.16], [-1.71, 6.74, 16.17], [-3.8, 8.91, 16.16], [-4.23, 4.32, 17.59], [-6.3, 6.5, 17.59], [3.74, 3.58, 17.59], [2.49, 8.68, 17.6], [1.64, 5.77, 17.6], [0.8, 2.87, 17.6], [0.39, 10.84, 17.6], [-0.45, 7.94, 17.6], [-1.3, 5.05, 17.6], [-7.56, 11.58, 17.6], [-2.54, 10.11, 17.6], [-3.39, 7.22, 17.59], [-5.47, 9.4, 17.59], [-2.56, 3.85, 19.03], [-4.65, 6.01, 19.02], [5.4, 3.1, 19.03], [-6.72, 8.19, 19.03], [3.31, 5.28, 19.02], [-2.96, 11.8, 19.03], [-8.81, 10.36, 19.04], [1.23, 7.46, 19.02], [0.38, 4.57, 19.02], [-5.89, 11.1, 19.03], [-0.86, 9.63, 19.03], [-1.72, 6.74, 19.03], [-3.8, 8.91, 19.03], [-3.82, 8.91, 2.2], [0.28, 1.9, 2.15], [-1.13, 4.22, 2.11], [-2.52, 6.54, 2.13], [-1.06, 8.87, 2.14], [3.02, 1.81, 2.13], [1.64, 4.2, 2.1], [0.25, 6.54, 2.08], [1.64, 8.92, 2.11], [5.72, 1.82, 2.09], [4.34, 4.17, 2.1], [2.97, 6.58, 2.09], [4.36, 8.96, 2.15], [8.42, 1.88, 2.12], [7.02, 4.19, 2.09], [5.64, 6.54, 2.13], [-2.46, 8.12, 4.36], [1.61, 1.08, 4.36], [0.26, 3.45, 4.33], [-1.11, 5.77, 4.33], [0.27, 8.12, 4.33], [4.34, 1.05, 4.33], [2.97, 3.42, 4.33], [1.62, 5.78, 4.32], [2.97, 8.13, 4.33], [7.06, 1.06, 4.31], [5.68, 3.41, 4.32], [4.31, 5.76, 4.32], [-5.2, 8.13, 4.36], [-1.1, 1.09, 4.34], [-2.47, 3.43, 4.32], [-3.84, 5.77, 4.33], [-1.11, 7.32, 6.54], [-2.48, 9.68, 6.56], [1.59, 2.64, 6.56], [0.24, 5.0, 6.58], [1.58, 7.35, 6.57], [0.24, 9.7, 6.52], [4.3, 2.64, 6.54], [2.96, 5.0, 6.58], [4.3, 7.34, 6.54], [2.95, 9.68, 6.53], [7.04, 2.62, 6.5], [5.7, 4.99, 6.53], [-3.82, 7.33, 6.55], [-5.18, 9.69, 6.57], [-1.11, 2.64, 6.55], [-2.46, 5.0, 6.55], [0.21, 6.54, 8.8], [2.94, 1.86, 8.75], [1.63, 4.2, 8.8], [2.91, 6.59, 8.81], [1.54, 8.94, 8.78], [5.6, 1.84, 8.69], [4.36, 4.22, 8.77], [5.59, 6.55, 8.69], [4.29, 8.88, 8.75], [8.36, 1.81, 8.7], [7.05, 4.13, 8.7], [-3.83, 8.83, 8.79], [0.23, 1.82, 8.78], [-1.11, 4.24, 8.76], [1.64, 5.82, 11.19], [0.16, 8.15, 11.07], [-1.15, 10.7, 11.02], [3.24, 3.65, 11.13], [4.26, 6.09, 11.1], [2.76, 8.28, 11.12], [1.46, 10.68, 10.92], [6.11, 4.24, 11.21], [-3.06, 6.33, 9.84], [-5.0, 8.09, 11.02], [-6.61, 10.41, 11.0], [-2.32, 3.34, 10.85], [-0.99, 5.63, 11.19], [-2.39, 8.37, 11.2], [-3.85, 10.5, 11.07], [0.42, 3.4, 11.06], [-1.18, 8.83, 8.77]]}, "run_times": ["search for forms and paths on the learned potential PET-MAD, 15 runs (107 to 187 atoms): 2 to 1,626 s each on 8 vCPUs (AMD EPYC, Intel Xeon).", "search for forms and paths on the learned potential PET-MAD, 2 runs (186 to 188 atoms): 6,312 to 6,572 s each on 16 vCPUs (AMD EPYC).", "force constants on the learned potential PET-MAD, from which DFT's optimiser starts, 22 runs (186 to 187 atoms): 55 to 408 s each on 8 vCPUs (AMD EPYC, Intel Xeon).", "r²SCAN relaxations of forms, paths and saddles in the DFT code, 23 runs (186 to 187 atoms): 24 to 170 s each on one H100.", "r²SCAN single point, with a search for lower electronic states, in the DFT code, 18 runs (107 to 187 atoms): 41 to 137 s each on one H100.", "PBEsol stresses of the perfect crystal, for its lattice, in the DFT code (1 atoms): 5 s on 16 vCPUs (AMD EPYC).", "PBEsol single point, with a search for lower electronic states, in the DFT code, 8 runs (107 to 187 atoms): 22 to 51 s each on one H100.", "RPBE stresses of the perfect crystal, for its lattice, in the DFT code (1 atoms): 5 s on 16 vCPUs (AMD EPYC).", "RPBE single point, with a search for lower electronic states, in the DFT code, 8 runs (107 to 187 atoms): 25 to 66 s each on one H100.", "r²SCAN single point, with a search for lower electronic states, in the DFT code, 2 runs (108 to 187 atoms): 49 to 92 s each on one H200.", "PBEsol single point, with a search for lower electronic states, in the DFT code, 2 runs (108 to 187 atoms): 20 to 44 s each on one H200.", "RPBE single point, with a search for lower electronic states, in the DFT code, 2 runs (108 to 187 atoms): 27 to 47 s each on one H200.", "r²SCAN relaxations of forms, paths and saddles in the DFT code, 6 runs (107 to 108 atoms): 356 to 1,026 s each on 8 vCPUs (AMD EPYC 9755, Intel Xeon)."]}